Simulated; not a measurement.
{"formula": "Pt5SnP", "space_group": "P4/mmm", "property": "surface energy and work function", "of": {"face": "(0 0 1)", "termination": "half a plane of P, with 2 Pt at 1.42 Å beneath it as cut"}, "method": {"name": "r²SCAN on a slab", "program": "dft", "known_error": "In our r²SCAN tests, work functions were 0.2 eV too low on average and up to 0.7 (37 faces of 16 crystals), and five elements' mean surface energies within 21% of measurement; compounds' are untested."}, "notes": ["The surface stress is rough: in our test on one face of a metal, it went from 0.8 to 1.9 N/m with the mesh and the thickness.", "The cut leaves half of one plane on each side, and a face that ends in a whole plane can have very different values.", "The cut breaks 25.6 Pt–P (2.44 Å) and 12.8 Pt–Pt (2.85 Å) bonds per nm², for the two new faces together.", "The slab is bare and stoichiometric. A learned potential (PET-OMat) chose its cut and starting positions, from which r²SCAN relaxed it. A reconstruction may have been missed, and no other thickness was tried.", "The values leave out spin–orbit coupling."], "values": {"surface_energy_J_per_m2": 0.97, "work_function_eV": 5.67, "tensile_surface_stress_averaged_over_directions_N_per_m": 2.0, "outer_atoms_move_out_from_slab_middle_A": {"P": -0.31}}, "structure": {"cell": {"a": 3.956, "c": 7.11}, "sites": [["Pt", "1a", 0, 0, 0], ["Pt", "4i", 0, 0.5, 0.2997], ["Sn", "1c", 0.5, 0.5, 0], ["P", "1b", 0, 0, 0.5]], "relaxed_in": "r²SCAN", "starting_structure": "a calculated one from the Materials Project", "slab": {"atoms": 28, "thickness_A": 14.2, "surface_cell": {"a": 5.59, "b": 5.59, "gamma": 90.0}}}, "ground_state": {"method": "r²SCAN", "program": "dft", "energy_above_hull_meV_per_atom": 19, "magnetic_order": "none"}, "run_times": {"this_property": ["The learned potential PET-OMat, first guess at the structure, which DFT may not use (7 atoms): 10 s on 4 vCPUs (AMD EPYC).", "The learned potential PET-OMat, screening and relaxations of candidate slabs, 3 runs (at most 112 atoms): from 40 s (1 face) to 3.6 min (13 faces) on 16 vCPUs, summing to 5.1 min.", "r²SCAN relaxation in a fixed cell, 5 runs (cell with vacuum): from 30 s (28 atoms, 49 k-points, 5 steps) to 3.6 min (56 atoms, 30 k-points, 7 steps) on 16 vCPUs (AMD EPYC), summing to 9.0 min.", "r²SCAN single point, 8 runs: from 17 s (14 atoms, 10×10×10 k-mesh) to 2.8 min (56 atoms, 56 k-points, cell with vacuum) on 16 vCPUs (AMD EPYC), summing to 7.9 min.", "r²SCAN single point, 2 runs (7 atoms): 36 s (1,904 k-points) and 42 s (1,862 k-points) on 4 vCPUs (AMD EPYC).", "Together these used 6.0 vCPU-hours.", "These runs were for 5 cuts of its faces together."]}}